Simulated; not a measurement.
{"formula": "Eu3S4", "space_group": "I-43d", "property": "band gap", "method": {"name": "HSE06, without phonons or spin–orbit coupling", "program": "dft", "known_error": "In our tests HSE06 and r²SCAN disagreed on which magnets are half-metals, as on Co₂MnSi and Co₂FeSi, and we have no test of one spin's gap against measurement."}, "notes": ["HSE06 exaggerates a metal's splitting of the spins, and can make a half-metal of one that really has no such gap, or no moments.", "The calculation keeps the crystal's symmetry, so it could miss a gap that needs orbitals or charges to order, or atoms to pair.", "The remaining notes are on the crystal's structure and ground state.", "r²SCAN can make the volume of a compound of divalent Eu 5% too small.", "r²SCAN can choose the wrong magnetic order in a metal."], "caution": "Some of these results are doubtful; see the notes after them.", "values": {"band_gap_eV": 0.0, "gap_of_one_spin_eV": 3.64}, "measured": ["Measured: optical gap 1.7 eV (Th3P4 type, optical absorption edge)."], "structure": {"cell": {"a": 8.576}, "sites": [["Eu", "12a", 0.375, 0, 0.25], ["S", "16c", 0.0724, 0.0724, 0.0724]], "relaxed_in": "r²SCAN", "starting_structure": "a measured one from the Crystallography Open Database"}, "ground_state": {"method": "r²SCAN", "program": "dft", "energy_above_hull_meV_per_atom": 0, "band_gap_eV": 0.0, "magnetic_order": "ferromagnetic"}, "notes_on_the_results": {"notes": ["It is a half-metal in HSE06: the minority spin has a gap of 3.64 eV, with the Fermi level about 1.0 eV above the gap's lower edge.", "HSE06's state is the lower of two that were found with the d or f orbitals filled differently, by 107 meV per atom.", "In r²SCAN it is a half-metal too.", "The remaining notes are on the crystal's structure and ground state.", "Learned potentials relaxed some other structures of this formula and put them higher, and DFT didn't calculate them, so one may still be lower.", "r²SCAN puts europium's filled 4f states too high, which often closes a gap, and then makes its magnetic order unreliable. In that functional the crystal's electrons nearly fill whole bands, so the real one may well be a semiconductor."]}, "run_times": {"this_property": ["HSE06 single point with band energies (14 atoms, 4×4×4 k-mesh, bands at 6 k-points, spin-polarised): 6.3 min on 16 vCPUs (AMD EPYC).", "HSE06 single point with band energies (14 atoms, 4×4×4 k-mesh, bands at 6 k-points, spin-polarised): 11 min on 32 vCPUs (AMD EPYC).", "PBEsol+U single point (14 atoms, 2×2×2 k-mesh, spin-polarised): 6 s on 4 vCPUs (AMD EPYC).", "PBEsol+U search for the lowest filling of the orbitals (14 atoms, 2×2×2 k-mesh, spin-polarised, light settings): 3.7 min on 4 vCPUs (AMD EPYC).", "PBEsol+U single point (14 atoms, 2×2×2 k-mesh, spin-polarised): 6 s on 4 vCPUs (AMD EPYC).", "Together these used 8.1 vCPU-hours."]}}